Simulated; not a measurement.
{"formula": "KMnF4·H2O", "space_group": "C2/c", "property": "surface energy and band edges", "of": {"face": "(1 0 -1)", "termination": "H, with HO at 0.58 Å beneath it as cut"}, "method": {"name": "r²SCAN+U (U = 1.7 eV on Mn) on a slab, with HSE06 for the band edges that are marked so", "program": "dft", "known_error": "Magnets with a gap are untested, and on ten faces of other crystals ionisation energies were on average 0.8 eV too low in r²SCAN and 0.4 eV off in HSE06, and up to 1.7 and 1.1 too low. No slab in those tests had a U."}, "notes": ["The slab was started in the crystal's magnetic order, and no other was tried at the face.", "The moments are sizes, for each element's outermost atoms, however deep those lie. Each is within a sphere whose radius is about 0.4 of its atom's shortest bond, so a change in that bond at the face changes the value by that alone.", "The cut isn't flat, but goes round some atoms.", "In the slab's middle, the orbitals that have a U started from the crystal's own filling. Near its faces they went on from a thinner slab's, which had started from that too. The free atoms were slightly shaken. The outer ions' other fillings weren't searched, and one may lie lower.", "The slab is bare and stoichiometric. A learned potential (PET-OMat) chose its cut and starting positions, from which r²SCAN+U relaxed it, with its middle held. A reconstruction may have been missed.", "The remaining notes are on the crystal's structure and ground state.", "In our tests on five chlorides and bromides, the gap in r²SCAN with a U was up to 1.5 eV too narrow. We have tested no fluoride, whose gap may be several eV too narrow.", "r²SCAN+U can choose the wrong magnetic order, or give one to a crystal that really has none."], "caution": "Some of these results are doubtful; see the notes after them.", "values": {"surface_energy_J_per_m2": 0.23, "ionisation_energy_eV": 6.29, "electron_affinity_eV": 4.28, "ionisation_energy_hse06_eV": 7.35, "electron_affinity_hse06_eV": 3.61, "gap_at_face_eV": 2.0, "tensile_surface_stress_averaged_over_directions_N_per_m": 0.0, "outer_atoms_move_out_from_slab_middle_A": {"H": -0.04}, "moment_within_spheres_of_topmost_atoms_μB": {"Mn": 3.23}, "their_moment_within_spheres_in_the_crystal_μB": {"Mn": 3.26}}, "structure": {"cell": {"a": 13.706, "b": 6.181, "c": 10.332, "beta": 103.42}, "sites": [["K", "8f", 0.0784, 0.2392, 0.4432], ["Mn", "4c", 0.25, 0.25, 0], ["Mn", "4e", 0, 0.7468, 0.25], ["O", "8f", 0.2389, 0.3165, 0.1976], ["H", "8f", 0.1804, 0.4052, 0.2003], ["H", "8f", 0.2035, 0.1059, 0.7496], ["F", "8f", 0.069, 0.4689, 0.6826], ["F", "8f", 0.073, 0.0394, 0.6886], ["F", "8f", 0.1013, 0.2416, 0.9404], ["F", "8f", 0.2476, 0.4642, 0.4643]], "relaxed_in": "r²SCAN+U (U = 1.7 eV on Mn)", "starting_structure": "a measured one from the Crystallography Open Database", "slab": {"atoms": 180, "thickness_A": 22.8, "surface_cell": {"a": 6.18, "b": 15.13, "gamma": 90.0}}}, "ground_state": {"method": "r²SCAN+U", "program": "dft", "energy_above_hull_meV_per_atom": 3, "magnetic_order": "ferrimagnetic"}, "notes_on_the_results": {"notes": ["In HSE06 the crystal and the slab may have their open shells in different states, so its band edges are less sure.", "The cut breaks 12.8 K–F (2.84 to 2.98 Å) bonds per nm², besides 4.3 H–F (1.69 Å) contacts, for the two new faces together.", "Another cut of this face gives 0.18 J/m²."]}, "run_times": {"this_property": ["The learned potential PET-OMat, first guess at the structure, which DFT may not use (36 atoms): 13 s on 4 vCPUs (AMD EPYC).", "The learned potential PET-OMat, screening and relaxations of candidate slabs, 6 runs: from 6 s (at most 96 atoms) to 15 min (at most 200 atoms, 11 faces) on 16 vCPUs, summing to 30 min.", "r²SCAN+U relaxation in a fixed cell, 11 runs (spin-polarised): from 87 s (36 atoms, 30 k-points, 6 steps) to 18 min (180 atoms, 6 k-points, cell with vacuum, 7 steps) on 16 vCPUs (Intel Xeon), summing to 69 min.", "r²SCAN+U single point, 15 runs (spin-polarised): from 17 s (36 atoms, 30 k-points) to 8.3 min (180 atoms, 8 k-points, cell with vacuum) on 16 vCPUs, summing to 34 min.", "r²SCAN+U single point with band energies, 5 runs (spin-polarised): from 20 s (36 atoms, 24 k-points, bands at 1 k-point) to 19 min (180 atoms, 8 k-points, bands at 17 k-points, cell with vacuum) on 16 vCPUs, summing to 51 min.", "HSE06 single point with band energies (36 atoms, 24 k-points, bands at 1 k-point, spin-polarised): 84 s on 16 vCPUs (Intel Xeon).", "HSE06 single point, 3 runs (108 atoms, 2 k-points, spin-polarised, cell with vacuum): 36 to 57 min each on 32 vCPUs (Intel Xeon), summing to 2.2 h.", "HSE06 single point, unfinished (108 atoms, 4 k-points, spin-polarised, cell with vacuum): 5.0 h on 32 vCPUs (Intel Xeon).", "Together these used 280 vCPU-hours.", "These runs were for 4 cuts of its faces together."]}}